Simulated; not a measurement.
{"formula": "Rb4Ni3F10", "space_group": "I4/mmm", "property": "magnetic ground state among collinear orders", "method": {"name": "r²SCAN+U (U = 2.4 eV on Ni)", "program": "dft", "known_error": "On oxides and halides with a U in our tests, it told rightly whether a magnet has a net moment or is an antiferromagnet in 158 of 184, missed measured ordered moments by 0.3 μB on average, and gave an order to 10 of 11 that really have none. Its competing phases and elements may have used any of our builds. Put on one zero, their energies agreed within 0.13 meV per atom in nine of ten, but about one magnetic run in fifty ended in another state."}, "notes": ["The moments are spins alone, and a site's is that within a sphere whose radius is about 0.4 of its atom's shortest bond.", "A label such as Ni1 counts that element's sites, in the structure's order.", "In our tests on five chlorides and bromides, the gap in r²SCAN with a U was up to 1.5 eV too narrow. We have tested no fluoride, whose gap may be several eV too narrow."], "caution": "Some of these results are doubtful; see the notes after them.", "structure": {"cell": {"a": 4.084, "c": 30.013}, "sites": [["Rb", "4e", 0, 0, 0.2974], ["Rb", "4e", 0, 0, 0.4322], ["Ni", "2a", 0, 0, 0], ["Ni", "4e", 0, 0, 0.136], ["F", "4c", 0, 0.5, 0], ["F", "4e", 0, 0, 0.0679], ["F", "4e", 0, 0, 0.2026], ["F", "8g", 0, 0.5, 0.136]], "relaxed_in": "r²SCAN+U (U = 2.4 eV on Ni)", "starting_structure": "a calculated one from the Alexandria database"}, "values": {"magnetic_order": "antiferromagnetic", "kind_of_order_is_decided_in_this_method": true, "net_moment_μB_per_formula_unit": 0.0, "site_moments_μB": {"Ni1": [1.75, -1.75], "Ni2": [1.74, -1.74], "F3": [0.03, -0.03]}, "list_of_orders": [{"order": "the ground state's order (spins opposed in all of the Ni1–Ni2 pairs at 4.08 Å, all of the Ni1–Ni1 pairs at 4.08 Å, all of the Ni2–Ni2 pairs at 4.08 Å and half at 7.42 Å)", "energy_meV_per_magnetic_atom": -56}, {"order": "spins opposed in none of the Ni1–Ni2 pairs at 4.08 Å, all of the Ni1–Ni1 pairs at 4.08 Å, all of the Ni2–Ni2 pairs at 4.08 Å and half at 7.42 Å", "energy_meV_per_magnetic_atom": -44}, {"order": "spins opposed in all of the Ni1–Ni2 pairs at 4.08 Å, half of the Ni1–Ni1 pairs at 4.08 Å, half of the Ni2–Ni2 pairs at 4.08 Å and half at 7.42 Å", "energy_meV_per_magnetic_atom": -36}, {"order": "parallel spins", "energy_meV_per_magnetic_atom": 0}]}, "ground_state": {"method": "r²SCAN+U", "program": "dft", "energy_above_hull_meV_per_atom": 0}, "notes_on_the_results": {"notes": ["By their coarse meshes of k-points, the list's energies can be several meV off.", "Spins are opposed in all of the Ni1–Ni2 pairs at 4.08 Å and in all of the Ni1–Ni1 pairs at 4.08 Å. The pairs that F bridges at over 140° are Ni–F–Ni at 4.08 Å (180°), all opposed.", "This is the lowest state found from ten collinear starts. The list's distances and energies, per Ni, are from rougher runs with fewer k-points, on the structure relaxed from parallel spins. With the full k-points, and relaxed only where that promised a gain, this state lies 56 meV per Ni below parallel spins. Relaxing this order promised next to no gain, so its structure is the one to which the parallel start relaxed. The list leaves out further states, from −22 up."]}}